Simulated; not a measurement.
{"fragment": "CCCCC", "formula": "C5", "face": "RuAl(100)", "about": "Part of a survey of atoms and small clusters of C, B, Si and P, some with N or O, which a precursor or co-reactant might leave in the thermal atomic layer deposition of RuAl on itself. The slab was cut from the crystal at rev-vdW-DF2's lattice (a = 2.993 Å), and is 8.8 Å thick, with its lowest 57% of atoms held and Al outermost. In rev-vdW-DF2 it had the lowest surface energy of 8 endings of 5 low-index faces that aren't polar, each in its smallest cell, at chemical potentials midway between those of the film's equilibria with its two neighbouring solids. In rev-vdW-DF2's tests of this slab with Cl, CO and an adatom, a finer k-mesh than the energies' moved an energy of adsorption by up to 0.02 eV (0.9%), a wider cell (where the site was the same) by 0.02 eV (0.9%), and more held layers by 0.02 eV (1.2%), where the percentages are of those energies' mean size.", "method": "Plane-wave PAW DFT. rev-vdW-DF2 made the structures and vibrations, from starts that learned potentials proposed, and r²SCAN+rVV10, optB88-vdW and RPBE are single points on those structures. optB88-vdW is close kin to rev-vdW-DF2, so their agreement shows little, and RPBE has no dispersion, so it binds large fragments too weakly. A star marks what is adsorbed. Each fragment is alone in its cell on a clean face, where a film that grows is crowded and rough. Energies are electronic, with no zero-point energy unless they say so. The slab is Al48Ru36, with its lowest 48 atoms held, in a cell of 1.07 nm² by 25 Å, with a dipole correction. Its k-mesh is 2×2 shifted for structures and 3×3 for energies, which are extrapolated from a Gaussian smearing of 0.2 eV. Each energy had a search for lower electronic states. rev-vdW-DF2's also tested for a magnet, and the other methods have spin only where it found one. Free molecules and solids were relaxed in rev-vdW-DF2 too, in cells and meshes of their own, and each method has one cutoff for them and the slab. Atoms count as bonded within 1.22 times the sum of their covalent radii plus 0.1 Å, and hollows of different stacking aren't told apart. Wavenumbers are with the slab held still, so by the reduced mass the stretch of a bond to one of its atoms is too low, by up to about half where that atom is much the lighter.", "search": "The learned potential PET-MAD relaxed 112 starts, which were made by docking it at random sites. It then tried 96 changes to the lowest. Another learned potential relaxed 144 more starts. DFT relaxed 5 of the proposed structures.", "known_errors": ["Against 9 binding energies of H, O and small molecules on Ru, Rh and Ir, derived from measurements, the mean absolute error was 0.33 eV (29% of the mean size) in rev-vdW-DF2, 0.49 (43%) in r²SCAN+rVV10, 0.33 (29%) in optB88-vdW and 0.29 (25%) in RPBE. In rev-vdW-DF2, all of them were too strong. RPBE's error is mostly that of NH₃ and two alkanes, which it binds too weakly or not at all. In rev-vdW-DF2, 7 differences between them of over 0.2 eV (0.61 on average) were 25% off, and 100% had the right sign. So rev-vdW-DF2 missed our pass mark (0.2 eV and 25%, with differences under 50% off and 85% right in sign). Trends between faces are barely tested. No measured case had a halogen, a precursor or a large ligand, or was on Mo or a compound.", "No measured case had B, Si, P, a bare cluster or a C–C scission, and the error in an energy of formation grows with each atom.", "A random 75 early fragments were searched again, about three times as hard and from another seed. In rev-vdW-DF2 that found a state over 0.1 eV lower (3% of a mean formation energy) in 6 of them, by at most 0.8 eV. The larger ones among them had had about 50 to 65 starts on PET-MAD, where later ones have 112."], "first_starts_that_became_something_else_on_PET-MAD": {"ring-C5*": 4, "[C]1[C]2[C]3[C][C]123*": 1}, "formation_energy_eV": {"reaction": "5 CH4(g) → CCCCC* + 10 H2(g)", "rev-vdW-DF2": 9.37, "r²SCAN+rVV10": 10.65, "optB88-vdW": 9.08, "RPBE": 10.39, "range": "1.57 eV, 16% of their mean size (1.57 eV without RPBE)", "signs": "agree"}, "formation_energy_per_atom_eV": {"rev-vdW-DF2": 1.87, "r²SCAN+rVV10": 2.13, "optB88-vdW": 1.82, "RPBE": 2.08}, "in_rev-vdW-DF2": {"bonded": "C to 2 Al (×3)", "bonds_to_the_slab_Å": {"C1–Al(s)": [2.1, 2.1], "C3–Al(s)": [2.17, 2.18], "C5–Al(s)": [2.1, 2.1]}, "own_bonds_Å": {"C1–C2": 1.28, "C2–C3": 1.38, "C3–C4": 1.38, "C4–C5": 1.28}, "bader_charge_e": -3.24, "bader_charges_e": {"C1": -0.92, "C2": -0.32, "C3": -0.76, "C4": -0.32, "C5": -0.92}, "work_function_eV": {"clean": 3.36, "with_it": 4.45}, "largest_move_of_a_slab_atom_Å": 0.23, "wavenumbers_cm-1": "145 194 236 260 327 328 383 471 492 499 529 777 1371 1758 1766", "poses_and_their_eV_above_it_on_the_structures_mesh": [["C to 2 Al (×3)", 0.0], ["C to 2 Al (×2); C to 1 Al (×2)", 0.14], ["C to 2 Al and 1 Ru; C to 1 Al (×3)", 0.24]], "structure_Å": "C1 0.00 0.00 1.70; C2 0.68 1.02 2.07; C3 1.42 2.13 1.71; C4 2.15 3.23 2.07; C5 2.83 4.25 1.70; Al(s) 0.89 -1.13 0.18; Al(s) -1.39 0.39 0.18; Al(s) 0.27 2.89 0.03; Al(s) 2.56 1.36 0.03; Al(s) 1.94 5.39 0.17; Al(s) 4.22 3.86 0.17"}, "run_times": ["a search for a fragment's poses with the learned potential PET-MAD (89 atoms): 733 s on 16 vCPUs (Intel Xeon).", "relaxations with a learned potential, and not DFT (89 atoms): 8 s on one shared H100.", "rev-vdW-DF2 relaxation of a slab, 6 runs (84 to 89 atoms): 28 to 173 s each on 16 vCPUs (AMD EPYC, Intel Xeon).", "rev-vdW-DF2 single point on a slab, with a search for lower electronic states, 3 runs (84 to 89 atoms): 19 to 490 s each on 16 vCPUs (AMD EPYC, Intel Xeon).", "r²SCAN+rVV10 single point on a slab, with a search for lower electronic states, 2 runs (84 to 89 atoms): 89 to 307 s each on 16 vCPUs (AMD EPYC, Intel Xeon).", "optB88-vdW single point on a slab, with a search for lower electronic states, 2 runs (84 to 89 atoms): 42 to 90 s each on 16 vCPUs (AMD EPYC, Intel Xeon).", "RPBE single point on a slab, with a search for lower electronic states, 2 runs (84 to 89 atoms): 21 to 65 s each on 16 vCPUs (AMD EPYC, Intel Xeon).", "rev-vdW-DF2 force constants of an adsorbate by finite differences in the DFT code (89 atoms): 342 s on 16 vCPUs (AMD EPYC)."]}